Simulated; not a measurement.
{"material": "amorphous Si₆₀La₂₅Al₁₅ oxynitride with 48% N", "family": "silicate glasses and oxynitrides", "design": {"base": "Si", "second": "Al", "second_percent": 15, "third": "La", "third_percent": 25, "fourth": null, "fourth_percent": 0, "nitrogen": 48}, "nominal_atomic_percent": {"Al": 6.12, "La": 10.2, "N": 28.42, "O": 30.79, "Si": 24.47}, "method": "One cell of this glass, which learned potentials quenched from the melt and DFT then relaxed. One cell's values scatter about the glass's. Springs kept the hot anions from pairing. So fast a quench leaves more disorder than a real glass has, and the composition may really crystallise or unmix. VASP then calculated the cells in r²SCAN+rVV10 at one k-point, without spin. A cell counts as relaxed if no force is over 0.15 eV/Å. A learned potential proposes how the ions follow a strain or a field, and directions in which it slides are pinned. That can leave one cell's modulus a fifth too high. The moduli are Voigt's averages, an upper bound. Neighbours are counted within 1.32 times the cation's usual distance to its three nearest anions, and their means are over the cations. The mean bond length averages each kind of bond's median. The formation energy is from the elements' crystals and molecules, whose runs had their own cutoff and k-meshes, with no correction. The electrons' responses are plain r²SCAN's. The spectrum is of independent electrons on a finer mesh, with the empty bands raised by HSE06's shift. Tauc's line is fitted where α is 30,000 to 200,000 per cm, and no gap is given where it ends well below the cells' lowest transitions. The index is at 633 nm, from ε∞ in a finite field, with that spectrum's dispersion.", "check_against_measurements": {"summary": "Against measurements on dense films and bulk glasses of oxides and oxynitrides, this method's mean error, and its root-mean-square error in a change, were: density 1% low and 5% (45 cases); Young's modulus 18% low and 21% (29 cases); index 1% high and 3% (34 cases); dielectric constant κ 3% low and 37% (76 cases); Tauc gap 13% low and 23% (31 cases, and 1 with no value). Over amorphous materials of all sorts, they were 1% high and 2% for 50 bond lengths, and 1% high and 13% for 53 coordination numbers. No formation energy or thermal conductivity was compared.", "properties": {"density": {"bar": "met", "least_change_taken_as_resolved": "12%"}, "Young's modulus": {"bar": "missed, with an error in a change of 21% (23% among films), against a bar of 11% and 64% for predicting no change", "least_change_taken_as_resolved": "26%"}, "refractive index": {"bar": "missed, with an error in a change of 4.1% among films, against a bar of 3.5% and 19% for predicting no change", "least_change_taken_as_resolved": "7%"}, "dielectric constant κ": {"bar": "missed, with an error in a change of 37% (45% among films), against a bar of 15% and 90% for predicting no change", "least_change_taken_as_resolved": "45%"}, "Tauc gap": {"bar": "missed, with an error in a change of 23%, against a bar of 9% and 39% for predicting no change", "least_change_taken_as_resolved": "26%"}, "mean bond length": {"bar": "missed, with an error in a change of 2.7% among films, against a bar of 2% and 22% for predicting no change", "least_change_taken_as_resolved": "4%"}, "mean coordination number": {"bar": "missed, with an error in a change of 13% (15% among films), against a bar of 10% and 69% for predicting no change", "least_change_taken_as_resolved": "17%"}}}, "atoms_in_the_cell": {"Al": 6, "La": 10, "N": 28, "O": 30, "Si": 24}, "density_g_per_cm3": 3.889, "youngs_modulus_gpa": 109.496, "mean_coordination": 4.675, "mean_bond_length_angstrom": 2.015, "formation_energy_ev_per_atom": -2.262, "static_dielectric_constant": 11.508, "refractive_index": 1.919, "tauc_gap_ev": 4.513, "bulk_modulus_gpa": 86.224, "shear_modulus_gpa": 42.494, "electronic_dielectric_constant": 3.58, "hse06_gap_between_levels_at_gamma_ev": 4.051, "failures": [], "structure_from_the_learned_potential": {"cubic_cell_side_angstrom": 10.931, "positions_angstrom": {"Al": [[5.641, 5.652, 1.953], [7.236, 3.901, 1.155], [1.516, 9.196, 0.944], [10.838, 3.825, 10.709], [1.258, 5.053, 5.274], [5.608, 3.502, 10.139]], "La": [[4.923, 10.427, 0.036], [0.526, 10.711, 8.372], [7.185, 9.76, 3.911], [8.414, 8.762, 8.038], [4.115, 2.51, 2.32], [2.825, 5.446, 0.386], [1.974, 10.839, 4.157], [4.192, 4.045, 6.998], [7.803, 7.645, 0.684], [9.857, 4.531, 7.519]], "N": [[1.4, 7.777, 10.624], [0.977, 8.766, 2.7], [10.434, 8.903, 6.662], [9.663, 9.72, 3.98], [2.985, 6.17, 8.824], [7.962, 2.666, 2.244], [3.23, 7.258, 3.249], [2.554, 0.988, 8.826], [10.567, 2.598, 1.243], [9.51, 3.268, 9.455], [0.83, 6.107, 6.823], [1.672, 2.813, 10.759], [5.412, 5.748, 3.837], [0.606, 10.891, 0.449], [3.917, 8.659, 9.563], [0.419, 5.337, 9.473], [7.078, 2.398, 10.666], [1.955, 3.686, 7.977], [0.054, 5.579, 1.008], [9.56, 10.12, 9.529], [0.244, 0.565, 5.741], [0.739, 6.127, 3.84], [6.744, 4.089, 8.725], [8.416, 10.678, 6.202], [5.361, 10.283, 5.294], [3.059, 4.977, 5.241], [4.691, 6.854, 0.993], [5.39, 4.064, 0.954]], "O": [[1.669, 8.31, 5.245], [10.142, 1.915, 3.746], [4.047, 3.182, 9.484], [1.621, 8.427, 8.004], [6.598, 1.735, 5.576], [7.675, 1.635, 8.081], [9.117, 2.419, 6.143], [3.258, 4.609, 2.598], [7.422, 5.587, 1.536], [4.581, 7.696, 5.707], [7.098, 7.72, 4.957], [9.7, 9.149, 1.254], [0.37, 3.511, 5.516], [6.062, 0.827, 1.713], [8.278, 6.247, 7.733], [5.623, 8.905, 2.344], [6.04, 5.702, 6.544], [9.491, 7.236, 10.167], [5.996, 6.621, 9.067], [3.549, 10.011, 7.075], [2.033, 1.318, 2.245], [4.076, 1.443, 4.319], [9.541, 7.202, 2.711], [3.245, 9.328, 1.453], [8.57, 0.319, 0.905], [5.859, 8.763, 7.612], [6.536, 8.907, 10.071], [4.33, 1.543, 6.812], [9.712, 4.463, 3.133], [5.194, 0.294, 8.918]], "Si": [[0.845, 7.846, 6.647], [9.618, 2.917, 2.569], [7.462, 1.452, 1.156], [2.547, 7.762, 9.242], [6.82, 5.652, 8.033], [0.018, 6.619, 10.544], [3.683, 5.626, 3.836], [9.848, 10.461, 0.188], [10.205, 8.737, 2.785], [5.866, 6.728, 5.19], [5.422, 8.158, 9.102], [2.464, 2.634, 9.251], [7.937, 2.789, 9.222], [5.131, 0.987, 5.473], [0.987, 1.618, 0.953], [3.9, 0.44, 8.007], [4.228, 8.068, 2.052], [4.809, 9.157, 6.391], [10.515, 2.104, 5.301], [10.496, 5.801, 2.636], [9.935, 10.163, 5.583], [1.628, 5.344, 8.267], [7.921, 1.313, 6.516], [1.645, 7.558, 3.736]]}}, "structure_relaxed_by_dft": {"cubic_cell_side_angstrom": 10.976, "positions_angstrom": {"Al": [[5.656, 5.66, 2.004], [7.237, 3.878, 1.155], [1.523, 9.132, 0.891], [10.846, 3.883, 10.766], [1.225, 5.055, 5.271], [5.581, 3.486, 10.177]], "La": [[4.965, 10.368, 0.176], [0.673, 10.681, 8.288], [7.165, 9.809, 3.946], [8.491, 8.794, 8.124], [4.25, 2.53, 2.461], [2.974, 5.4, 0.303], [1.189, 10.904, 3.602], [4.189, 4.006, 6.869], [7.835, 7.509, 0.585], [9.877, 4.584, 7.58]], "N": [[1.424, 7.774, 10.591], [0.861, 8.626, 2.581], [10.467, 8.867, 6.684], [9.806, 9.764, 3.97], [3.024, 6.174, 8.802], [8.002, 2.639, 2.245], [3.182, 7.262, 3.239], [2.573, 1.013, 8.849], [10.632, 2.628, 1.279], [9.452, 3.463, 9.567], [0.812, 6.1, 6.83], [1.532, 2.816, 10.656], [5.401, 5.821, 3.876], [0.581, 10.898, 0.714], [3.946, 8.667, 9.604], [0.469, 5.341, 9.491], [7.07, 2.436, 10.737], [1.979, 3.7, 7.93], [10.94, 5.598, 0.973], [9.794, 10.157, 9.554], [0.204, 0.513, 5.766], [0.69, 6.096, 3.815], [6.706, 4.089, 8.739], [8.482, 10.671, 6.289], [5.409, 10.491, 5.344], [3.025, 5.049, 5.238], [4.764, 6.901, 1.029], [5.387, 4.095, 0.95]], "O": [[1.584, 8.286, 5.198], [10.22, 1.883, 3.782], [3.98, 3.279, 9.577], [1.689, 8.413, 7.95], [6.805, 1.798, 5.793], [7.825, 1.585, 8.252], [9.253, 2.387, 6.29], [3.313, 4.643, 2.58], [7.434, 5.548, 1.591], [4.617, 7.857, 5.686], [7.128, 7.778, 4.991], [9.561, 9.168, 1.271], [0.392, 3.494, 5.515], [6.152, 0.769, 1.741], [8.261, 6.249, 7.752], [5.568, 8.961, 2.453], [5.988, 5.773, 6.575], [9.57, 7.269, 10.129], [6.027, 6.669, 9.103], [3.647, 10.088, 7.209], [2.16, 1.482, 2.093], [4.525, 2.119, 4.605], [9.475, 7.158, 2.718], [3.205, 9.316, 1.479], [8.643, 0.372, 0.791], [5.923, 8.846, 7.63], [6.597, 8.915, 10.113], [4.51, 1.554, 7.024], [9.718, 4.442, 3.142], [5.203, 0.327, 9.173]], "Si": [[0.843, 7.826, 6.63], [9.647, 2.9, 2.585], [7.513, 1.444, 1.134], [2.595, 7.761, 9.219], [6.79, 5.662, 8.053], [0.049, 6.623, 10.54], [3.672, 5.661, 3.837], [9.908, 10.476, 0.198], [10.143, 8.67, 2.75], [5.857, 6.812, 5.215], [5.46, 8.218, 9.112], [2.439, 2.664, 9.226], [7.934, 2.85, 9.304], [5.306, 1.156, 5.633], [0.999, 1.685, 0.882], [3.979, 0.45, 8.152], [4.213, 8.07, 2.106], [4.861, 9.305, 6.407], [10.589, 2.086, 5.372], [10.493, 5.776, 2.618], [9.973, 10.147, 5.644], [1.658, 5.347, 8.259], [8.071, 1.272, 6.686], [1.591, 7.531, 3.712]]}}, "run_times": ["melt and quench on the learned potential PET-MAD-S 1.6 (with VASP's single points, to correct its pressure), 6 runs (98 to 101 atoms): 3,095 to 3,793 s each on 4 vCPUs (Intel Xeon).", "r²SCAN+rVV10 relaxation in VASP, 6 runs (98 to 101 atoms): 466 to 4,636 s each on 16 vCPUs (AMD EPYC).", "r²SCAN response to a field in VASP, 4 runs (98 atoms): 871 to 2,984 s each on 16 vCPUs (AMD EPYC, Intel Xeon).", "r²SCAN+rVV10 force constants in VASP, 4 runs (98 atoms): 718 to 1,255 s each on 16 vCPUs (AMD EPYC).", "r²SCAN+rVV10 elastic constants in VASP, 6 runs (98 to 101 atoms): 921 to 1,984 s each on 16 vCPUs (AMD EPYC).", "HSE06 levels in VASP, 4 runs (98 atoms): 199 to 245 s each on 16 vCPUs (AMD EPYC, Intel Xeon).", "r²SCAN optical spectrum in VASP, 4 runs (98 atoms): 595 to 1,161 s each on 16 vCPUs (AMD EPYC, Intel Xeon)."]}